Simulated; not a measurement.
{"formula": "SrCrC", "space_group": "P4/nmm", "property": "electric field gradients and quadrupole couplings", "method": {"name": "r²SCAN+rVV10", "program": "dft", "known_error": "In our tests on 74 crystals, none a known magnet or with a U, 83 quadrupole couplings lay typically 10% from the measured ones, but small ones can be far off, and in four salts with nearly degenerate d orbitals Fe's Mössbauer splittings were mostly 1.6 to 3 times too large."}, "notes": ["The gradients are for atoms at rest. Vzz is the tensor's principal value of largest size. A coupling is the size of eQVzz/h, for the isotope's tabulated quadrupole moment Q (Stone, IAEA, INDC(NDS)-0833, 2021).", "The gradients are those of the magnetic state, whose order, uneven filling of the orbitals or slight distortion can give a site a gradient or an asymmetry that the structure's symmetry forbids. Where it makes a site's atoms differ, the largest is given. An NQR line leaves out the hyperfine field of that order, which would split it.", "The remaining notes are on the crystal's structure and ground state.", "r²SCAN puts the magnetic metals Cr, Fe and Co too low in energy beside many of their compounds, so one that has been made can seem unstable, most of all where that element is among its competing phases.", "r²SCAN+rVV10 can give a metal moments that are too large, or that the real one lacks, and can choose the wrong order."], "caution": "Some of these results are doubtful; see the notes after them.", "values": {"sites": {"Sr": {"Vzz_1e21_V_per_m2": -8.05, "asymmetry": 0.0, "isotope": "87Sr", "quadrupole_coupling_size_MHz": 59.4, "highest_NQR_line_MHz": 9.9}, "Cr": {"Vzz_1e21_V_per_m2": 8.99, "asymmetry": 0.0, "Vzz_axis": "along c", "isotope": "53Cr", "quadrupole_coupling_size_MHz": 32.6, "highest_NQR_line_MHz": 16.3}, "C": {"Vzz_1e21_V_per_m2": 2.11, "asymmetry": 0.0}}}, "structure": {"origin_choice": 2, "cell": {"a": 3.664, "c": 8.831}, "sites": [["Sr", "2c", 0.25, 0.25, 0.2975], ["Cr", "2a", 0.75, 0.25, 0], ["C", "2c", 0.25, 0.25, 0.9047]], "relaxed_in": "r²SCAN+rVV10", "starting_structure": "a calculated one from the Alexandria database"}, "ground_state": {"method": "r²SCAN+rVV10", "program": "dft", "energy_above_hull_meV_per_atom": 135, "magnetic_order": "antiferromagnetic"}, "notes_on_the_results": {"notes": ["By Löwdin's projections, Cr's d orbitals hold 5.01 electrons, and dxy + dx²−y² − (dxz + dyz)/2 − dz² is +0.05, with z along the axis of Vzz. These counts move charge from anions to cations, so they compare only between sites with like neighbours, and to about 0.03 electron. A positive imbalance makes Vzz more positive, but uneven p orbitals, which aren't counted, often outweigh it.", "At Sr and C, a coarser mesh of k-points may change the gradient by up to a quarter, or by 0.04 × 10²¹ V/m² where it is small."]}, "run_times": {"this_property": ["r²SCAN+rVV10 single point with electric field gradients, 2 runs (12 atoms, spin-polarised): 16 s (864 k-points) and 22 s (392 k-points) on 16 vCPUs.", "r²SCAN+rVV10 single point (12 atoms, 392 k-points, spin-polarised): 17 s on 16 vCPUs (AMD EPYC).", "Together these used 15 vCPU-minutes."]}}